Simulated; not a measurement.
{"formula": "Ba2VO4", "space_group": "P2_1/c", "property": "vacancy", "of": {"defect": "V vacancy", "charge": 0}, "method": {"name": "r²SCAN+U (U = 1 eV on V) supercell, relaxed in a fixed cell", "program": "dft"}, "notes": ["Only the neutral defect was calculated, though in a crystal with a gap a charged one may cost less.", "The remaining notes are on the crystal's structure and ground state.", "r²SCAN+U can choose the wrong magnetic order, or give one to a crystal that really has none.", "A U can give moments to a compound with one d electron that really has none, as it does the metal SrVO₃, and VO₂, whose ions really pair."], "caution": "The crystal's structure or ground state is in some doubt; see the notes after the results.", "values": {"formation_energy_with_its_atom_put_in_its_element_eV": null, "element_as": null, "change_of_net_moment_muB": null}, "structure": {"cell": {"a": 6.129, "b": 7.689, "c": 11.644, "beta": 117.86}, "sites": [["Ba", "4e", 0.0265, 0.0043, 0.3029], ["Ba", "4e", 0.3155, 0.6565, 0.5751], ["V", "4e", 0.3401, 0.2193, 0.5816], ["O", "4e", 0.1421, 0.178, 0.1353], ["O", "4e", 0.2468, 0.174, 0.9268], ["O", "4e", 0.2904, 0.5078, 0.0824], ["O", "4e", 0.3358, 0.7406, 0.3314]], "relaxed_in": "r²SCAN+U (U = 1 eV on V)", "starting_structure": "a calculated one from the Materials Project"}, "ground_state": {"method": "r²SCAN+U", "program": "dft", "energy_above_hull_meV_per_atom": 0, "magnetic_order": "ferromagnetic", "kind_of_order_is_decided_in_this_method": false}, "notes_on_the_results": {"notes": ["Its energy isn't settled. With the atom put back, the supercell doesn't return to the crystal's state, but stays 0.53 eV above it. In a supercell of 112 atoms that repeats every 12.9 Å, the calculation gave 2.88 eV for the vacancy, against V's fitted energy. Relaxed again without the vacancy, the supercell stays 0.53 eV above the undistorted crystal, so the vacancy is set against the undistorted one, with only 0.05 eV taken off for that. The cell's net moment changed by −5.00 μB. A lone vacancy's energy in this crystal may be very different, so nothing here counts as a value. A learned potential (PET-OMat) gave DFT its first guess. Three further starting structures for DFT had a new bond or two between the vacancy's anions. Those gave no clearly lower form.", "The remaining notes are on the crystal's structure and ground state.", "The lowest calculated mixture of competing phases rests on the fitted energy of V, with which that metal's compounds are usually off by 0.1 eV for each of its atoms, and seldom by over 0.3. Alloys and other metal-rich compounds of V are left out in r²SCAN+U, and one of them might lower the mixture.", "The magnetic order is undecided, since the lowest states are too close to rank with confidence.", "The gap depends on the order: in r²SCAN+U and on the same k-points, another state, with opposed spins and no net moment, has a gap that is 0.11 eV wider."]}, "run_times": {"this_property": ["The learned potential PET-OMat, relaxations of a supercell with a vacancy (111 atoms, 1 defect position): 2.9 min on 16 vCPUs (Intel Xeon).", "r²SCAN+U relaxation in a fixed cell, 15 runs (4 k-points, spin-polarised): from 4.9 min (111 atoms, 11 steps) to 28 min (111 atoms, 23 steps) on 16 vCPUs, summing to 3.9 h.", "r²SCAN+U single point (28 atoms, 16 k-points, spin-polarised): 26 s on 4 vCPUs (AMD EPYC).", "r²SCAN+U single point, 6 runs (spin-polarised): from 23 s (28 atoms, 48 k-points) to 4.9 min (112 atoms, 12 k-points) on 16 vCPUs (AMD EPYC), summing to 20 min.", "Together these used 68 vCPU-hours.", "Its runs, timed or not, include those on the perfect crystal, but not any shared ones behind its element's energy."]}}